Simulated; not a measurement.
{"formula": "CoNbO4", "space_group": "C2/m", "property": "surface energy and band edges", "of": {"face": "(1 0 0)", "termination": "O, with Nb at 1.86 Å beneath it as cut"}, "method": {"name": "r²SCAN+U (U = 2.3 eV on Co) on a slab, with HSE06 for the band edges that are marked so", "program": "dft", "known_error": "In our tests on ten faces, ionisation energies were on average 0.4 eV off in HSE06 and 0.8 in r²SCAN, and up to 1.1 and 1.7 too low (MgO), and seven faces' affinities 0.3 and 0.4 eV off on average, and up to 0.9 and 1.2; the surface energy is untested. No slab in those tests had a U."}, "notes": ["The slab has no spin, so any moment that Co would take up at the face is left out.", "The band edges are the crystal's own, and leave out the face's states in the gap.", "The cut isn't flat, but goes round some atoms.", "The cut breaks 8.1 Co–O (1.87 Å) and 8.1 Nb–O (2.30 Å) bonds per nm², for the two new faces together.", "With a U, the d or f electrons at a face may have several states, and no other was sought.", "The slab is bare and stoichiometric. A learned potential (PET-OMat) chose its cut and starting positions, from which r²SCAN+U relaxed it, with its middle held. A reconstruction may have been missed.", "The remaining notes are on the crystal's structure and ground state.", "In a compound of low-spin Fe, Co or Ni without moments, the gap in r²SCAN+U can be too wide as well as too narrow."], "caution": "Some of these results are doubtful; see the notes after them.", "values": {"surface_energy_J_per_m2": 1.52, "ionisation_energy_eV": 9.75, "electron_affinity_eV": 7.62, "ionisation_energy_hse06_eV": 10.68, "electron_affinity_hse06_eV": 7.31, "gap_at_face_eV": 1.35, "filled_surface_states_above_valence_top_eV": 0.64, "empty_surface_states_below_conduction_bottom_eV": 0.13, "tensile_surface_stress_averaged_over_directions_N_per_m": -0.3, "outer_atoms_move_out_from_slab_middle_A": {"O": -0.2}}, "structure": {"cell": {"a": 12.075, "b": 3.803, "c": 6.456, "beta": 107.86}, "sites": [["Co", "4i", 0.2052, 0, 0.3283], ["Nb", "4i", 0.1049, 0, 0.7365], ["O", "4i", 0.0569, 0, 0.3625], ["O", "4i", 0.1438, 0, 0.026], ["O", "4i", 0.2639, 0, 0.6395], ["O", "4i", 0.3587, 0, 0.3025]], "relaxed_in": "r²SCAN+U (U = 2.3 eV on Co)", "starting_structure": "a measured one from the Crystallography Open Database", "slab": {"atoms": 36, "thickness_A": 17.2, "surface_cell": {"a": 3.8, "b": 6.46, "gamma": 90.0}}}, "ground_state": {"method": "r²SCAN+U", "program": "dft", "energy_above_hull_meV_per_atom": 48, "magnetic_order": "none"}, "notes_on_the_results": {"notes": ["The band edges in HSE06 rest on its gap for the crystal, of 3.37 eV. If this gap lies between the filled and the empty d levels of Co, HSE06 may overstate it, since in pyrite it sets such levels over 1 eV farther apart than GW does (Zhang and Jiang, 2021, Front. Chem. 9, 747972)."]}, "run_times": {"this_property": ["The learned potential PET-OMat, first guess at the structure, which DFT may not use (12 atoms): 8 s on 4 vCPUs (Intel Xeon).", "The learned potential PET-OMat, screening and relaxations of candidate slabs, 3 runs (at most 128 atoms): from 49 s (1 face) to 7.5 min (15 faces) on 16 vCPUs (AMD EPYC), summing to 10 min.", "r²SCAN+U relaxation in a fixed cell, 6 runs (cell with vacuum): from 13 s (24 atoms, 15 k-points, 6 steps) to 57 s (108 atoms, 6 k-points, 7 steps) on 16 vCPUs (AMD EPYC), summing to 2.6 min.", "r²SCAN+U single point, 7 runs: from 12 s (12 atoms, 144 k-points) to 35 s (24 atoms, 24 k-points, cell with vacuum) on 4 vCPUs (AMD EPYC), summing to 2.4 min.", "r²SCAN+U single point, 5 runs (cell with vacuum): from 18 s (36 atoms, 36 k-points) to 34 s (108 atoms, 8 k-points) on 16 vCPUs (AMD EPYC), summing to 2.0 min.", "r²SCAN+U single point with band energies, 3 runs (cell with vacuum): from 29 s (36 atoms, 36 k-points, bands at 32 k-points) to 81 s (108 atoms, 8 k-points, bands at 17 k-points) on 16 vCPUs (AMD EPYC), summing to 2.3 min.", "r²SCAN+U single point with band energies (12 atoms, 72 k-points, bands at 1 k-point): 8 s on 4 vCPUs (AMD EPYC).", "HSE06 single point with band energies (12 atoms, 72 k-points, bands at 3 k-points): 18 s on 16 vCPUs (AMD EPYC).", "HSE06 single point, 3 runs (cell with vacuum): from 25 s (24 atoms, 8 k-points) to 98 s (72 atoms, 4 k-points) on 16 vCPUs (AMD EPYC), summing to 2.5 min.", "Together these used 5.6 vCPU-hours.", "These runs were for 3 cuts of its faces together."]}}